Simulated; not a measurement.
{"formula": "Na2C2O4N8·3H2O", "space_group": "C2", "property": "band gap under pressure", "method": {"name": "r²SCAN, from cells of slightly less and more volume with the shape and atoms relaxed, at 0 K", "program": "dft", "known_error": "In our tests of r²SCAN on nine mostly stiff crystals without moments, the gap's dE/d ln V was on average 1.0 eV from the measured one and its dE/dP 7 meV per GPa, though a soft crystal's error per GPa can be many times that."}, "notes": ["The remaining notes are on the crystal's structure and ground state.", "The gap in r²SCAN is typically 20 to 30% too narrow, by our tests."], "caution": "Some of these results are doubtful; see the notes after them.", "values": {"gap_slope_with_pressure_meV_per_GPa": -8.1, "gap_slope_with_log_volume_eV": 0.18, "least_direct_gap_slope_with_log_volume_eV": 0.18, "hydrostatic_bulk_modulus_GPa": 21.9}, "structure": {"cell": {"a": 8.803, "b": 12.433, "c": 6.102, "beta": 129.2}, "sites": [["Na", "4c", 0.2286, 0, 0.5855], ["C", "4c", 0.1064, 0.2753, 0.4206], ["O", "2a", 0, 0.5868, 0], ["O", "4c", 0.0937, 0.9613, 0.8202], ["O", "4c", 0.1599, 0.7394, 0.8611], ["O", "4c", 0.2474, 0.1152, 0.2826], ["N", "4c", 0.0524, 0.3721, 0.4602], ["N", "4c", 0.0564, 0.1808, 0.4633], ["N", "4c", 0.2097, 0.2928, 0.3265], ["N", "4c", 0.2353, 0.7123, 0.7481], ["H", "4c", 0.0571, 0.6347, 0.9425], ["H", "4c", 0.1342, 0.8866, 0.8726], ["H", "4c", 0.1565, 1.0028, 0.9919]], "relaxed_in": "r²SCAN", "starting_structure": "a measured one from the Crystallography Open Database"}, "ground_state": {"method": "r²SCAN", "program": "dft", "energy_above_hull_meV_per_atom": 477, "band_gap_eV": 1.8, "magnetic_order": "none"}, "notes_on_the_results": {"notes": ["With 2% less and more volume (steps of 0.02 in ln V), and the shape and atoms relaxed, the pressure changes by +0.47 and −0.41 GPa, which is a bulk modulus of 21.9 GPa. Each 1% of volume changes a by 0.14%, b by 0.17% and c by 0.38%, and the angles too.", "The r²SCAN gap changes by −4 meV when squeezed and by +3 meV when stretched, so dE/d ln V is 0.18 eV and dE/dP is −8.1 meV per GPa.", "The gap stays direct, so the least direct gap has nearly the same slope.", "A slope of under 1 eV in the volume is within the method's error, so even its sign is unsure."]}, "run_times": {"this_property": ["r²SCAN relaxation in a fixed cell, 7 runs (25 atoms, 144 k-points): from 21 s (2 steps) to 51 s (9 steps) on 16 vCPUs (AMD EPYC), summing to 4.4 min.", "r²SCAN single point with band energies, 3 runs (25 atoms, bands at 60 k-points): from 11 s (45 k-points) to 13 s (36 k-points) on 16 vCPUs (AMD EPYC), summing to 37 s.", "Together these used 81 vCPU-minutes."]}}